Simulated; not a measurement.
{"formula": "Ba2CrS3", "space_group": "Pnma", "property": "relaxed structure and formation energy", "method": {"name": "r²SCAN+rVV10", "program": "dft"}, "notes": ["A learned potential took the relaxation's first steps, and DFT finished it. No distortion of lower symmetry was looked for, except any that an order of spins or orbitals brings, so the crystal may be unstable against one.", "The hull is built from a list of measured and predicted phases of these elements, in the same method. Most of those were relaxed by a learned potential and then loosely by DFT, which in a few left the potential's cell as it was.", "In our tests the cohesive energies of 22 transition metals missed by 0.4 eV per atom on average, and a compound carries its elements' errors in proportion.", "The states at the Fermi level are averaged over about 0.1 eV.", "A label such as Ba1 counts that element's sites, in the structure's order.", "The formation energy is relative to bcc Ba, antiferromagnetic bcc Cr and orthorhombic S₈.", "Our list of phases has no other structure of this formula, so none was compared.", "Without a U, r²SCAN+rVV10 can turn an insulating sulfide or selenide with moments into a metal, as r²SCAN did GaV₄S₈ in our tests, though most such metals had no gap in HSE06 either.", "r²SCAN+rVV10 can give a metal moments that are too large, or that the real one lacks, and can choose the wrong order.", "r²SCAN puts the magnetic metals Cr, Fe and Co too low in energy beside many of their compounds, so this crystal's energy above the hull may be too high."], "caution": "Some of these results are doubtful; see the notes after them.", "values": {"formation_energy_eV_per_atom": -1.877, "energy_above_hull_meV_per_atom": 60, "cohesive_energy_eV_per_atom": 4.78, "band_gap_eV": 0.0, "states_at_fermi_level_per_eV_per_atom": 0.41, "unenhanced_sommerfeld_coefficient_mJ_per_K2_per_mol_of_atoms": 0.97, "density_g_per_cm3": 4.38, "volume_Å3_per_atom": 26.73, "magnetic_order": "antiferromagnetic", "kind_of_order_is_decided_in_this_method": false, "net_moment_μB_per_formula_unit": 0.0, "dimensions_of_bonding": 3, "is_polar": false, "nearest_neighbours_Å": {"Cr–S": 2.38, "Ba–S": 3.07}, "neighbours": {"Ba1": "7 S at 3.17 to 3.27 Å [1 more S at 3.79 Å]", "Ba2": "7 S at 3.07 to 3.42 Å", "Cr": "4 S (1 at 2.38, 1 at 2.39 and 2 at 2.41 Å) [CrS₄ tetrahedron, angles 104 to 132°]", "S1": "1 Cr at 2.38 Å and 5 Ba (3 at 3.17 and 2 at 3.18 Å)", "S2": "1 Cr at 2.39 Å and 5 Ba (2 at 3.07, 1 at 3.25 and 2 at 3.27 Å)", "S3": "2 Cr at 2.41 Å (132° apart) and 4 Ba (1 at 3.25, 1 at 3.27 and 2 at 3.42 Å)"}, "shortest_distances_of_other_pairs_Å": {"Ba–Cr": 3.57}, "lowest_mixture_of_other_formulas": [{"formula": "BaS", "space_group": "Fm-3m", "share_of_atoms": 0.556, "formation_energy_eV_per_atom": -2.448, "structure_is_from": "the Materials Project"}, {"formula": "BaCr2S4", "space_group": "Pmmn", "share_of_atoms": 0.389, "formation_energy_eV_per_atom": -1.484, "structure_is_by_analogy": true}, {"formula": "Cr", "share_of_atoms": 0.056}], "energy_above_that_mixture_meV_per_atom": 60}, "structure": {"cell": {"a": 8.643, "b": 4.4, "c": 16.87}, "sites": [["Ba", "4c", 0.0923, 0.25, 0.2108], ["Ba", "4c", 0.2408, 0.25, 0.955], ["Cr", "4c", 0.121, 0.25, 0.6318], ["S", "4c", 0.1713, 0.25, 0.7708], ["S", "4c", 0.3681, 0.25, 0.5688], ["S", "4c", 0.4798, 0.25, 0.1051]], "relaxed_in": "r²SCAN+rVV10", "before_relaxation": {"source": "a guess, made by putting other elements into another crystal's structure, and relaxing or resizing it with learned potentials", "space_group": "Pnma", "cell": {"a": 8.758, "b": 4.364, "c": 17.027}, "sites": [["Ba", "4c", 0.0875, 0.25, 0.2129], ["Ba", "4c", 0.2408, 0.25, 0.956], ["Cr", "4c", 0.1246, 0.25, 0.6331], ["S", "4c", 0.1745, 0.25, 0.7718], ["S", "4c", 0.3685, 0.25, 0.5708], ["S", "4c", 0.4789, 0.25, 0.1049]]}}, "notes_on_the_results": {"notes": ["Through its 7 S, Ba1 shares faces with 2 Ba, edges with 7 Ba and 4 Cr, and corners with 7 Ba. Through its 7 S, Ba2 shares edges with 11 Ba and 3 Cr, and corners with 3 Ba and 4 Cr. Through its 4 S, Cr shares edges with 7 Ba, and corners with 4 Ba and 2 Cr (Cr–S–Cr 132°).", "The relaxed crystal is itself among the listed phases, one built by analogy with a form of Ba₂MnS₃.", "The magnetic order is undecided, since the lowest states are too close to rank with confidence."], "on_the_method": {"known_error": "On compounds with a large volume per atom in our tests, it missed measured formation enthalpies by 0.06 eV per atom and volumes by 1.7% on average. Its competing phases and elements may have used any of our builds. Put on one zero, their energies agreed within 0.13 meV per atom in nine of ten, but about one magnetic run in fifty ended in another state."}}, "run_times": {"relaxation_and_ground_state": ["The learned potential PET-OMat, first guess at the structure, which DFT may not use (24 atoms): 11 s on 4 vCPUs (AMD EPYC).", "r²SCAN+rVV10 single point, 18 runs (spin-polarised): from 12 s (24 atoms, 16 k-points) to 2.7 min (96 atoms, 32 k-points) on 16 vCPUs (AMD EPYC), summing to 14 min.", "r²SCAN+rVV10 relaxation, 2 runs (spin-polarised): 46 s (24 atoms, 72 k-points, 6 steps) and 2.3 min (96 atoms, 8 k-points, 7 steps) on 16 vCPUs (AMD EPYC).", "r²SCAN+rVV10 single point with band energies (24 atoms, 128 k-points, bands at 131 k-points, spin-polarised): 79 s on 16 vCPUs (AMD EPYC).", "Together these used 4.9 vCPU-hours."]}}